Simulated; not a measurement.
{"material": "amorphous Ga₂O₃", "defect": "B in place of Ga", "method": "These results are calculated by density functional theory, in the hybrid HSE06 unless a key names another functional. The film is modelled by 6 periodic cells, with no surface, which were chosen from 8 for a low energy and a wide gap. First the learned potential PET-MAD-S 1.6 quenched them from the melt at about 50 K/ps, with springs to keep hot anions from pairing. r²SCAN then aged each by keeping whichever of over 100 local disturbances lowered it, and r²SCAN+rVV10 relaxed it to zero stress. Plain r²SCAN then relaxed its atoms once more. Each site is a random Ga atom of a cell. The film only relaxes about the defect, and isn't melted or annealed with it, so an impurity that was there during growth may be bonded otherwise. Our plane-wave PAW DFT code relaxed each charge at fixed volume and spin, first in r²SCAN (500 eV) from distorted starts and from the neighbouring charges' structures, and then in HSE06 (450 eV) from the best of those, at the k-point (¼, ¼, ¼), with Γ too for the band edges. Spin–orbit coupling and zero-point motion are left out. Charged cells have Kumagai and Oba's correction, and vertical levels that of Gake et al., both in our own code, with the film's dielectric constants from perturbation theory in r²SCAN, at Γ in one to three of its cells.", "known_error": "In our tests, mostly on vacancies, H and main-group guests in oxides and nitrides, a site's thermodynamic level in HSE06 moved by 0.05 eV in VASP at the same structures (root mean square), by 0.2 in a cell four times as large, and by 0.2 with 60% more starts, which moved a mean of six sites by 0.1. Most hardly moved, and a few by 1 eV or more. Those starts moved HSE06's vertical levels by 0.4 eV, and formation energies in both HSE06 and r²SCAN by 0.2, apart from two sites in Si₃N₄. Where we compared them, HSE06's gaps of such cells lay from about 1.5 eV under measured ones (SiO₂ and AlN) to about 1 over (Nb₂O₅), so whether a level near an edge is in a real film's gap isn't settled.", "check_against_measurements": "In HSE06, eleven vertical levels in amorphous oxides were 0.9 eV from measured absorption, photoemission and detrapping energies (root mean square), which misses our bar of 0.6, though an absorption also has the attraction that these leave out. The error in a change was 1.2 eV, against 2.1 for predicting none. HSE06's thermodynamic levels in two silicate glasses failed against redox potentials in melts: under 80% of pairs were in order, and changes were worse than predicting none. A melt compensates each charge and these cells don't, and the errors follow the defect's charge, by about 1 eV for each unit.", "definitions": "A level is the Fermi level at which two relaxed charges are equal in energy, whatever barrier lies between them. A vertical level keeps the atoms of its first charge, and has no attraction between electron and hole. Each method's edges are its own highest filled and lowest empty levels of the same cell with nothing added. They can be tail states, and they and the film's own traps can lie on the miscoordinated atoms that a fast quench leaves. U is the level at which a charge gains an electron less that at which it loses one. It is given only at sites where every carrier is on or beside the defect, and the spin on the B changes in both steps with no bond between anions made or broken, so its mean needn't be the difference of the mean levels. A carrier counts as spread if under about half of it lies in a sphere of 15 atoms' volume. So small a cell can't hold a shallow, hydrogen-like state. A state with no unpaired electron is spin-restricted. Each method has its own state of each charge, which is the lowest that it found, except that one with a spread carrier has to be 0.7 eV lower to count, and one with a carrier trapped elsewhere 0.5 eV. Charges that weren't tried can be lower, as the film itself can trap further carriers. A bond is any contact within 0.45 Å of the covalent radii's sum that no third atom bridges at over 80°. Formation energies have the Fermi level at the method's own valence edge, and exchange atoms with α-rhombohedral B and α-Ga. They leave out what the glass itself gained, where undoing the defect shows a gain. If the B held all the change, its formal valence would be the charge plus 3. An atom's spin or share is that in its Voronoi cell.", "charges_tried": ["+1", "0", "−1"], "site": "6 of 6", "place_angstrom": [1.14, 9.29, 4.59], "bonds_of_the_Ga_that_was_there_in_r2scan": "O at 1.90, O at 1.93, O at 1.93, O at 1.96, O at 2.07 Å", "the_host_cells_atoms_by_number_of_bonds_in_r2scan": {"Ga": {"4": 22, "5": 18, "6": 2}, "O": {"2": 3, "3": 56, "4": 4}}, "structure_before_relaxing_made_from_the_r2scan_host": {"lattice_angstrom": [[10.767, -0.296, 0.068], [-0.297, 10.896, -0.041], [0.068, -0.041, 10.843]], "positions_angstrom": {"Ga1": [8.13, 7.17, 9.25], "Ga2": [4.79, 4.86, 0.23], "Ga3": [2.76, 0.01, 2.78], "Ga4": [1.93, 0.48, 8.75], "Ga5": [10.46, 2.01, 8.88], "Ga6": [9.62, 10.47, 2.36], "Ga7": [2.63, 6.65, 9.75], "Ga8": [4.43, 1.13, 6.6], "Ga9": [5.37, 4.27, 3.19], "Ga10": [-0.05, 8.77, 7.74], "Ga11": [5.37, 4.88, 6.39], "Ga12": [1.69, 6.55, 6.71], "Ga13": [8.33, 4.07, 7.97], "Ga14": [5.57, 1.28, 2.25], "Ga15": [6.08, 7.31, 3.98], "Ga16": [6.95, 11.04, 4.67], "Ga17": [4.02, 10.32, 0.0], "Ga18": [9.45, 6.31, 5.85], "Ga19": [8.25, 4.19, 0.0], "Ga20": [6.28, 8.05, 6.69], "Ga21": [5.65, 3.15, 8.64], "Ga22": [2.65, 7.14, 3.75], "Ga23": [8.39, 2.48, 2.87], "Ga24": [3.41, 2.12, 11.18], "Ga25": [9.33, 2.96, 5.45], "Ga26": [10.01, 5.32, 2.82], "Ga27": [4.48, 9.49, 4.92], "Ga28": [5.53, 7.92, 10.11], "Ga29": [7.33, 6.42, 1.52], "Ga30": [8.85, 9.33, 5.57], "Ga31": [0.51, 1.8, 3.92], "Ga32": [7.67, 0.89, 7.79], "Ga33": [1.18, 8.7, 1.13], "Ga34": [2.63, 3.78, 7.97], "Ga35": [0.85, 4.3, 10.81], "Ga36": [6.8, 9.46, 1.71], "Ga37": [7.45, 1.35, 10.71], "Ga38": [3.2, 9.1, 7.88], "Ga39": [9.34, 10.01, 10.29], "Ga40": [2.76, 3.79, 5.13], "Ga41": [2.18, 4.18, 2.38], "O42": [0.66, 10.89, 3.37], "O43": [6.39, 8.95, 4.95], "O44": [4.17, 9.08, 9.45], "O45": [4.62, 4.16, 4.86], "O46": [1.85, 3.05, 0.83], "O47": [8.11, 0.2, 9.44], "O48": [8.92, 5.49, 1.32], "O49": [6.5, -0.11, 2.95], "O50": [2.04, 2.83, 3.69], "O51": [9.03, 2.27, 7.66], "O52": [2.38, 5.37, 3.85], "O53": [0.07, 2.28, 5.57], "O54": [6.5, 7.65, 8.47], "O55": [3.31, 2.58, 6.48], "O56": [-0.04, 7.01, 7.15], "O57": [5.67, 0.92, 0.41], "O58": [4.03, 4.42, 1.88], "O59": [1.33, 8.23, 2.96], "O60": [5.92, 6.48, 5.75], "O61": [3.74, 1.43, 2.11], "O62": [6.7, 3.9, 7.17], "O63": [8.67, 10.06, 3.92], "O64": [8.17, 10.5, 0.97], "O65": [7.73, 10.59, 6.42], "O66": [5.39, 0.42, 5.21], "O67": [0.04, 0.58, 9.38], "O68": [8.01, 1.86, 4.66], "O69": [8.22, 2.55, 1.02], "O70": [10.43, 9.47, 0.98], "O71": [10.1, 3.4, 10.07], "O72": [6.35, 2.79, 2.83], "O73": [1.39, 9.46, 8.58], "O74": [2.65, 9.86, 1.26], "O75": [4.5, 3.23, 10.19], "O76": [6.45, 5.7, 3.11], "O77": [9.35, 8.56, 9.07], "O78": [8.32, 7.74, 6.36], "O79": [4.35, 6.46, 10.46], "O80": [1.32, 7.36, -0.02], "O81": [1.92, 4.76, 6.51], "O82": [9.19, 4.58, 6.39], "O83": [7.26, 7.95, 2.61], "O84": [0.71, 5.12, 1.68], "O85": [3.22, 0.03, 7.41], "O86": [4.56, 8.86, 6.66], "O87": [2.82, 10.2, 4.4], "O88": [4.4, 4.49, 7.96], "O89": [2.01, 4.9, 9.48], "O90": [1.53, 2.37, 8.52], "O91": [10.02, 1.42, 2.63], "O92": [5.3, 9.14, 0.75], "O93": [4.32, 7.93, 3.7], "O94": [5.84, 1.42, 7.87], "O95": [7.25, 7.6, 0.01], "O96": [9.37, 3.82, 3.69], "O97": [3.19, 0.66, 10.14], "O98": [7.31, 2.98, 9.57], "O99": [10.65, 9.31, 6.05], "O100": [2.78, 7.21, 8.01], "O101": [6.56, 5.01, 0.49], "O102": [8.53, 5.39, 9.23], "O103": [2.04, 7.79, 5.41], "O104": [9.96, 6.56, 4.15], "B105": [1.14, 9.29, 4.59]}}, "gap_in_hse06_ev": 3.7, "gap_in_r2scan_ev": 2.48, "levels": [{"charges": "+1/0", "above_valence_edge_in_hse06_ev": 0.83, "below_conduction_edge_in_hse06_ev": 2.87, "above_valence_edge_in_r2scan_ev": 0.13, "notes_on_hse06": ["Here a carrier lies mainly on the film's atoms beyond the defect's first neighbours at charge +1, in a trap that the film has anyway or that the defect made."]}, {"charges": "0/−1", "above_valence_edge_in_hse06_ev": null, "below_conduction_edge_in_hse06_ev": null, "notes_on_hse06": ["Here there is no value, as a carrier is spread over the cell at charge −1."]}], "states_in_hse06": [{"charge": "+1", "unpaired_electrons": 1, "carriers": "some trapped elsewhere in the film", "lowest_of_the_charges_tried_at_fermi_levels": "below 0.83 eV", "formation_energy_in_r2scan_ev": -0.53, "correction_included_in_hse06_ev": 0.06, "bonds_of_the_added_B": "O at 1.32, O at 1.42, O at 1.42 Å", "atoms_with_most_spin": [{"atom": "O104", "spin": 0.81, "from_the_added_atom_angstrom": 3.6, "bonds": "Ga at 1.88, Ga at 1.94 Å"}, {"atom": "O96", "spin": 0.15, "from_the_added_atom_angstrom": 5.8, "bonds": "Ga at 1.92, Ga at 1.96, Ga at 2.00 Å"}], "other_minima": [{"uncorrected_energy_over_this_in_hse06_ev": 0.05, "unpaired_electrons": 1}], "unpaired_electrons_tried_in_either_method": [1], "starts": {"HSE06": 4, "r²SCAN": 14}, "largest_force_ev_per_angstrom": 0.03, "relaxed_positions_of_atoms_that_moved_over_0.15_angstrom": {"Ga3": [2.56, -0.24, 2.89], "Ga7": [2.7, 6.59, 9.63], "Ga10": [0.25, 8.17, 8.78], "Ga14": [5.53, 1.24, 2.42], "Ga17": [3.59, 9.95, 0.21], "Ga18": [9.4, 6.38, 6.12], "Ga19": [8.37, 4.3, 0.01], "Ga22": [2.48, 7.08, 3.56], "Ga24": [3.79, 1.92, 11.15], "Ga26": [10.32, 5.39, 2.63], "Ga30": [9.16, 9.42, 5.62], "Ga33": [0.84, 8.42, 1.07], "Ga35": [1.05, 3.96, 10.66], "Ga37": [7.38, 1.56, 10.72], "Ga41": [2.31, 4.02, 2.27], "O42": [0.57, 11.04, 3.15], "O44": [3.81, 8.73, 9.62], "O46": [2.16, 2.87, 0.72], "O48": [9.02, 5.66, 1.31], "O50": [2.16, 2.75, 3.62], "O53": [0.15, 2.41, 5.47], "O56": [-0.02, 7.01, 7.34], "O57": [5.61, 1.31, 0.54], "O58": [4.15, 4.26, 1.84], "O59": [0.91, 7.3, 2.52], "O61": [3.76, 0.92, 2.17], "O62": [6.74, 4.07, 7.16], "O66": [5.22, 0.37, 5.11], "O69": [8.22, 2.71, 1.03], "O73": [1.35, 9.54, 8.39], "O74": [2.43, 9.34, 1.52], "O75": [4.53, 3.25, 10.02], "O77": [9.34, 8.47, 9.32], "O78": [8.39, 7.88, 6.35], "O80": [1.07, 7.5, -0.54], "O84": [0.81, 4.82, 1.49], "O85": [3.37, 0.11, 7.63], "O87": [2.45, 9.87, 4.59], "O92": [5.27, 9.33, 0.64], "O93": [4.15, 7.92, 3.73], "O94": [5.92, 1.52, 7.73], "O95": [7.09, 7.61, 0.08], "O96": [9.44, 3.98, 3.66], "O97": [3.1, 0.44, 10.32], "O99": [10.99, 9.26, 5.66], "O103": [1.73, 7.73, 5.22], "O104": [9.85, 6.26, 4.3], "B105": [1.38, 9.11, 5.15]}}, {"charge": "0", "unpaired_electrons": 0, "lowest_of_the_charges_tried_at_fermi_levels": "above 0.83 eV", "formation_energy_in_r2scan_ev": -0.4, "bonds_of_the_added_B": "O at 1.32, O at 1.42, O at 1.43 Å", "other_minima": [{"uncorrected_energy_over_this_in_hse06_ev": 0.07, "unpaired_electrons": 0}], "unpaired_electrons_tried_in_either_method": [0], "starts": {"HSE06": 3, "r²SCAN": 11}, "largest_force_ev_per_angstrom": 0.008, "relaxed_positions_of_atoms_that_moved_over_0.15_angstrom": {"Ga3": [2.64, -0.15, 2.8], "Ga7": [2.68, 6.55, 9.61], "Ga10": [0.3, 8.17, 8.73], "Ga16": [7.08, 10.91, 4.66], "Ga20": [6.42, 8.15, 6.67], "Ga22": [2.6, 7.2, 3.57], "Ga30": [9.24, 9.37, 5.56], "Ga33": [1.13, 8.63, 0.97], "O42": [0.64, 11.11, 3.1], "O56": [0.03, 7.01, 7.3], "O59": [1.29, 7.67, 2.46], "O61": [3.72, 1.24, 2.19], "O65": [7.89, 10.54, 6.42], "O66": [5.26, 0.38, 5.09], "O73": [1.42, 9.53, 8.42], "O74": [2.65, 9.69, 1.29], "O77": [9.39, 8.42, 9.3], "O78": [8.46, 7.85, 6.31], "O80": [1.15, 7.54, -0.57], "O85": [3.33, 0.11, 7.49], "O87": [2.54, 9.95, 4.5], "O99": [11.09, 9.35, 5.62], "O103": [1.92, 7.86, 5.28], "O104": [10.1, 6.45, 4.26], "B105": [1.48, 9.2, 5.11]}}, {"charge": "−1", "unpaired_electrons": 1, "carriers": "some spread over the cell", "bonds_of_the_added_B": "O at 1.32, O at 1.42, O at 1.43 Å", "atoms_with_most_spin": [{"atom": "Ga32", "spin": 0.02, "from_the_added_atom_angstrom": 6.2, "bonds": "O at 1.83, O at 1.85, O at 1.91, O at 1.93 Å"}], "other_minima": [{"uncorrected_energy_over_this_in_hse06_ev": 0.07, "unpaired_electrons": 1}], "unpaired_electrons_tried_in_either_method": [1], "starts": {"HSE06": 3, "r²SCAN": 18}, "largest_force_ev_per_angstrom": 0.005, "relaxed_positions_of_atoms_that_moved_over_0.15_angstrom": {"Ga3": [2.65, -0.16, 2.8], "Ga7": [2.68, 6.54, 9.61], "Ga10": [0.29, 8.16, 8.74], "Ga16": [7.09, 10.91, 4.66], "Ga20": [6.43, 8.15, 6.67], "Ga22": [2.61, 7.2, 3.57], "Ga30": [9.25, 9.37, 5.57], "Ga33": [1.13, 8.63, 0.97], "O42": [0.65, 11.11, 3.1], "O56": [0.03, 7.0, 7.3], "O59": [1.29, 7.69, 2.48], "O61": [3.71, 1.25, 2.2], "O65": [7.9, 10.53, 6.42], "O66": [5.27, 0.39, 5.09], "O73": [1.42, 9.52, 8.43], "O74": [2.65, 9.69, 1.29], "O77": [9.38, 8.43, 9.3], "O78": [8.46, 7.85, 6.32], "O80": [1.14, 7.54, -0.56], "O87": [2.54, 9.95, 4.51], "O99": [11.1, 9.36, 5.64], "O103": [1.93, 7.86, 5.28], "O104": [10.09, 6.46, 4.26], "B105": [1.49, 9.2, 5.12]}}]}